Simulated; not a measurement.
{"formula": "Fe3CuAl4", "space_group": "P4/mmm", "property": "magnetic moments under pressure", "method": {"name": "r²SCAN, from cells of slightly less and more volume with the shape and atoms relaxed, at 0 K", "program": "dft", "known_error": "In our tests of r²SCAN on three strongly magnetic metals, the net moment's fall with pressure was within 12% of the measured one in two of them, but three times too small in YFe₂, and in 29 crystals whose d ln m/d ln V was 1 or more, another meta-GGA found no magnetic order in half, and typically differed by a factor of two in the rest."}, "notes": ["The remaining notes are on the crystal's structure and ground state.", "r²SCAN puts the magnetic metals Cr, Fe and Co too low in energy beside many of their compounds, so one that has been made can seem unstable, most of all where that element is among its competing phases.", "r²SCAN can give a metal moments that are too large, or that the real one lacks, and can choose the wrong order."], "caution": "Some of these results are doubtful; see the notes after them.", "structure": {"cell": {"a": 2.983, "c": 11.169}, "sites": [["Fe", "1a", 0, 0, 0], ["Fe", "2g", 0, 0, 0.2447], ["Cu", "1b", 0, 0, 0.5], ["Al", "2h", 0.5, 0.5, 0.125], ["Al", "2h", 0.5, 0.5, 0.3672]], "relaxed_in": "r²SCAN", "starting_structure": "a calculated one from the Alexandria database"}, "values": {"log_moment_slope_with_log_volume": 2.34, "hydrostatic_bulk_modulus_GPa": 114}, "ground_state": {"method": "r²SCAN", "program": "dft", "energy_above_hull_meV_per_atom": 44, "magnetic_order": "antiferromagnetic"}, "notes_on_the_results": {"notes": ["With 2% less and more volume (steps of 0.02 in ln V), and the shape and atoms relaxed, in the same magnetic order, the pressure changes by +2.28 and −2.30 GPa, which is a bulk modulus of 114 GPa. Each 1% of volume changes a by 0.45% and c by 0.10%.", "The integral of the spin density's size, which is 0.81 μB per atom, changes by −5.01% when squeezed and by +4.34% when stretched, so d ln m/d ln V is 2.34.", "Its elastic constants didn't settle whether the structure is mechanically stable, and these results are for it with its symmetry kept.", "The remaining notes are on the crystal's structure and ground state.", "Another structure of this formula, one from Alexandria in space group P4/mmm too, with much the same sites but 2% larger in volume, lies 16 meV per atom below the crystal."]}, "run_times": {"this_property": ["r²SCAN relaxation in a fixed cell, 7 runs (16 atoms, 432 k-points, spin-polarised): from 29 s to 38 s (both of those: 3 steps) on 16 vCPUs (AMD EPYC), summing to 3.8 min."]}}